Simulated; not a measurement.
{"formula": "Li4MgCdSn2", "space_group": "P-4m2", "property": "relaxed structure and formation energy", "method": {"name": "r²SCAN", "program": "dft", "known_error": "On alloys and other crystals with few anions or none in our tests, it missed measured formation enthalpies by 0.05 eV per atom and volumes by 1.5% on average. Its competing phases and elements may have used any of our builds. Put on one zero, their energies agreed within 0.13 meV per atom in nine of ten, but about one magnetic run in fifty ended in another state."}, "notes": ["A learned potential took the relaxation's first steps, and DFT finished it. No distortion of lower symmetry was looked for, except any that an order of spins or orbitals brings, so the crystal may be unstable against one.", "The values with spin–orbit coupling rest on a further run, with no atom moved. All the others leave it out.", "The hull is built from a list of measured and predicted phases of these elements, in the same method. Most of those were relaxed by a learned potential and then loosely by DFT, which in a few left the potential's cell as it was.", "A label such as Li1 counts that element's sites, in the structure's order.", "The formation energy is relative to bcc Li, hcp Mg, hcp Cd and grey Sn.", "Our list of phases has no other structure of this formula, so none was compared.", "r²SCAN puts grey tin, the reference for Sn, about 0.1 eV per atom too far below white tin, the metal (against the real difference in Mehl et al., arXiv:2010.07168). So a metal's formation energy can be about 0.1 eV too high for each Sn atom, as our fit to measured intermetallics also finds, with a wide scatter. That changes its energy above the hull only where elemental Sn is a competing phase."], "caution": "Some of these results are doubtful; see the notes after them.", "values": {"formation_energy_eV_per_atom": -0.379, "energy_above_hull_meV_per_atom": 2, "cohesive_energy_eV_per_atom": 2.33, "band_gap_eV": 0.0, "states_at_fermi_level_per_eV_per_atom": 0.018, "unenhanced_sommerfeld_coefficient_mJ_per_K2_per_mol_of_atoms": 0.04, "density_g_per_cm3": 4.3, "volume_Å3_per_atom": 19.4, "magnetic_order": "none", "formation_energy_with_spin_orbit_eV_per_atom": -0.38, "band_gap_with_spin_orbit_eV": 0.0, "states_at_fermi_level_with_spin_orbit_per_eV_per_atom": 0.02, "dimensions_of_bonding": 3, "is_polar": false, "nearest_neighbours_Å": {"Li–Cd": 2.88, "Li–Li": 2.88, "Li–Sn": 2.91, "Mg–Sn": 2.91}, "neighbours": {"Li1": "4 Sn at 2.91 Å, 4 Li at 2.99 Å, 2 Cd at 3.38 Å and 4 Mg at 3.39 Å", "Li2": "4 Li at 2.88 Å, 4 Sn at 2.95 Å, 2 Mg at 3.38 Å and 4 Cd at 3.39 Å", "Li3": "4 Li (2 at 2.88 and 2 at 2.99 Å), 2 Cd at 2.88 Å, 2 Mg at 2.99 Å and 6 Sn (1 at 3.32, 4 at 3.39 and 1 at 3.43 Å)", "Mg": "4 Sn at 2.91 Å and 10 Li (4 at 2.99, 2 at 3.38 and 4 at 3.39 Å)", "Cd": "10 Li (4 at 2.88, 2 at 3.38 and 4 at 3.39 Å) and 4 Sn at 2.95 Å", "Sn": "10 Li (4 at 2.91 to 2.95 and 6 at 3.32 to 3.43 Å), 2 Mg at 2.91 Å and 2 Cd at 2.95 Å"}, "lowest_mixture_of_other_formulas": [{"formula": "Li2CdSn", "space_group": "F-43m", "share_of_atoms": 0.4, "formation_energy_eV_per_atom": -0.362, "structure_is_by_analogy": true}, {"formula": "Li9Mg3Sn4", "space_group": "P-42m", "share_of_atoms": 0.4, "formation_energy_eV_per_atom": -0.419, "structure_is_from": "our own calculations"}, {"formula": "Li3CdSn", "space_group": "Cmcm", "share_of_atoms": 0.125, "formation_energy_eV_per_atom": -0.395, "structure_is_by_analogy": true}, {"formula": "Mg2Sn", "space_group": "Fm-3m", "share_of_atoms": 0.075, "formation_energy_eV_per_atom": -0.26, "structure_is_from": "the Materials Project"}], "energy_above_that_mixture_meV_per_atom": 2}, "structure": {"cell": {"a": 4.793, "c": 6.753}, "sites": [["Li", "1a", 0, 0, 0], ["Li", "1c", 0.5, 0.5, 0.5], ["Li", "2g", 0, 0.5, 0.2643], ["Mg", "1b", 0.5, 0.5, 0], ["Cd", "1d", 0, 0, 0.5], ["Sn", "2g", 0, 0.5, 0.7557]], "relaxed_in": "r²SCAN", "before_relaxation": {"source": "a calculated one from the Open Quantum Materials Database", "space_group": "P-4m2", "cell": {"a": 4.76, "c": 6.703}, "sites": [["Li", "1a", 0, 0, 0], ["Li", "1c", 0.5, 0.5, 0.5], ["Li", "2g", 0, 0.5, 0.2552], ["Mg", "1b", 0.5, 0.5, 0], ["Cd", "1d", 0, 0, 0.5], ["Sn", "2g", 0, 0.5, 0.7578]]}}, "notes_on_the_results": {"notes": ["The states at the Fermi level are averaged over about 0.1 eV. The mesh of k-points doesn't resolve so few, so they and the Sommerfeld coefficient are only rough.", "No moments survive from a start with parallel spins.", "Any gap is under 0.05 eV, as the valence and conduction bands touch or nearly do.", "With spin–orbit coupling it has no gap, as the valence and conduction bands overlap by at least 0.16 eV. Without it there is none, as they touch.", "Its bands, in r²SCAN, touch or overlap only slightly, and that functional can close a real gap."]}, "run_times": {"relaxation_and_ground_state": ["The learned potential PET-MAD, first guess at the structure, which DFT may not use (8 atoms): 14 s on 4 vCPUs (AMD EPYC).", "r²SCAN single point, 4 runs (8 atoms): from 8 s (216 k-points, light settings) to 15 s (576 k-points) on 4 vCPUs (Intel Xeon), summing to 49 s.", "r²SCAN relaxation (8 atoms, 256 k-points, 5 steps): 22 s on 4 vCPUs (Intel Xeon).", "r²SCAN single point with band energies, 3 runs (8 atoms, 256 k-points): from 12 s (bands at 7 k-points) to 19 s (bands at 157 k-points) on 4 vCPUs (Intel Xeon), summing to 47 s.", "r²SCAN single point with band energies (8 atoms, 256 k-points, bands at 443 k-points): 13 s on 16 vCPUs (Intel Xeon).", "r²SCAN single point with density of states (8 atoms, 108 k-points, 864-point k-mesh for the density of states): 16 s on 4 vCPUs (Intel Xeon).", "r²SCAN+SOC single point with density of states (8 atoms, 108 k-points, 864-point k-mesh for the density of states): 7 s on 16 vCPUs (AMD EPYC).", "r²SCAN+SOC single point with band energies (8 atoms, 108 k-points, bands at 13 k-points): 21 s on 4 vCPUs (Intel Xeon).", "Together these used 17 vCPU-minutes."]}}